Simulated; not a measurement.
{"formula": "Er2MgGe2", "space_group": "P4/mbm", "property": "Seebeck coefficient against doping and temperature", "of": {"carriers": "electrons"}, "method": {"name": "Boltzmann equation at a constant relaxation time, on r²SCAN's bands with spin–orbit coupling", "program": "VASP 6.6.1 and BoltzTraP2 26.3.1", "known_error": "In our tests on six undoped semimetals at 300 K, it had the wrong sign in four, and missed the measured coefficients by 9 to 177 μV/K. In later tests with our DFT code on ScAs and WSi₂, whose bands overlap by over 1 eV, it had the right signs, and missed their small coefficients by up to 7 μV/K. Our only test on a doped crystal whose bands overlap by over 0.1 eV in r²SCAN was Cu₃SbSe₄, which is really a semiconductor, and there it missed measured coefficients by up to 340 μV/K."}, "notes": ["The bands are VASP's, with its own PAW files, since our DFT code can't give spin–orbit coupling with the PAW files that we made to hold 4f in the core. So their gap without the coupling can differ from the ground state's.", "Each mass is that of one parabolic band with as many electrons and the same conductivity or Seebeck coefficient. Those are of the electrons alone, and count the undoped crystal's own among them.", "The values without an axis are for grains of all orientations side by side.", "While one sign of carrier conducts, the coefficient depends on how the relaxation time changes with energy, and not on its length. The second set of values has scattering in proportion to the density of states, which in doped crystals missed measurements by more, nearly always falling short, and sometimes had the wrong sign. Among undoped semimetals it had the measured sign in CoSi, NbP, NbAs, TaAs and ScAs, but on r²SCAN's bands not in Fe₂VAl.", "Doping only moves the Fermi level in the static crystal's bands, which is crude at 10²¹ per cm³. Phonon drag and polarons are left out, and whether the crystal can be so doped or so heated isn't calculated.", "The remaining notes are on the crystal's structure and ground state.", "Er is calculated as trivalent, with its 4f electrons held in the core, so their moment and levels are left out. Its PAW file is pslibrary's, regenerated with an added f projector that was set by agreement with VASP."], "caution": "Some of these results are doubtful; see the notes after them.", "structure": {"cell": {"a": 7.178, "c": 4.188}, "sites": [["Er", "4g", 0.1775, 0.6775, 0], ["Mg", "2b", 0, 0, 0.5], ["Ge", "4h", 0.3763, 0.8763, 0.5]], "relaxed_in": "r²SCAN", "starting_structure": "a calculated one from the Materials Project"}, "values": {"net_doping_per_cm3": [1e+18, 1e+19, 1e+20, 1e+21], "seebeck_coefficient_microvolt_per_K": {"300 K": [2, 2, 2, 3], "600 K": [4, 4, 4, 5], "900 K": [6, 6, 6, 6]}, "seebeck_coefficient_with_scattering_by_density_of_states_microvolt_per_K": {"300 K": [7, 7, 7, 6], "600 K": [9, 9, 9, 9], "900 K": [9, 9, 9, 10]}, "seebeck_coefficient_by_axis_microvolt_per_K": {"a": {"300 K": [6, 6, 6, 8], "600 K": [13, 13, 13, 14], "900 K": [20, 20, 20, 19]}, "c": {"300 K": [-2, -2, -2, -2], "600 K": [-5, -5, -5, -4], "900 K": [-9, -9, -9, -6]}}, "conductivity_over_relaxation_time_1e18_per_ohm_m_s": {"300 K": [160, 160, 160, 150], "600 K": [160, 160, 160, 150], "900 K": [160, 160, 150, 150]}, "conductivity_over_relaxation_time_by_axis_1e18_per_ohm_m_s": {"a": {"300 K": [120, 120, 120, 110], "600 K": [120, 120, 120, 110], "900 K": [120, 120, 120, 110]}, "c": {"300 K": [230, 230, 230, 240], "600 K": [230, 230, 230, 240], "900 K": [230, 230, 230, 230]}}, "undoped_seebeck_coefficient_microvolt_per_K": {"300 K": 2, "600 K": 4, "900 K": 6}, "undoped_seebeck_coefficient_with_scattering_by_density_of_states_microvolt_per_K": {"300 K": 7, "600 K": 9, "900 K": 9}, "undoped_seebeck_coefficient_by_axis_microvolt_per_K": {"a": {"300 K": 6, "600 K": 13, "900 K": 20}, "c": {"300 K": -2, "600 K": -5, "900 K": -9}}, "undoped_conductivity_over_relaxation_time_1e18_per_ohm_m_s": {"300 K": 160, "600 K": 160, "900 K": 160}, "undoped_conductivity_over_relaxation_time_by_axis_1e18_per_ohm_m_s": {"a": {"300 K": 120, "600 K": 120, "900 K": 120}, "c": {"300 K": 230, "600 K": 230, "900 K": 230}}, "undoped_carriers_of_each_sign_per_cm3": {"300 K": 1e+21, "600 K": 1.1e+21, "900 K": 1.2e+21}, "fermi_level_above_the_conduction_band_bottom_eV": {"300 K": [0.47, 0.47, 0.48, 0.56], "600 K": [0.47, 0.47, 0.48, 0.56], "900 K": [0.47, 0.47, 0.48, 0.56]}, "conductivity_mass_in_electron_masses": {"300 K": [0.41, 0.41, 0.42, 0.54], "600 K": [0.44, 0.44, 0.45, 0.56], "900 K": [0.49, 0.49, 0.5, 0.6]}, "seebeck_mass_in_electron_masses": {"300 K": [0.66, 0.66, 0.66, 0.62], "600 K": [0.69, 0.69, 0.69, 0.67], "900 K": [0.72, 0.72, 0.72, 0.71]}, "overlap_of_these_bands_eV": 0.93}, "ground_state": {"method": "r²SCAN", "program": "our DFT code", "energy_above_hull_meV_per_atom": 0, "magnetic_order_without_4f_moments": "none"}, "notes_on_the_results": {"notes": ["The undoped crystal's own electrons and holes change the coefficient by 10 μV/K or more up to 10²¹ per cm³ at 300 K, up to 10²¹ at 600 K and up to 10²¹ at 900 K, and the second set's often at heavier doping and lower temperature too. Those values, of which some even have their sign reversed, hang on the overlap, and on giving electrons and holes the same relaxation time. r²SCAN can close a real gap. In our DFT code and without spin–orbit coupling, HSE06 gives these bands no gap.", "The bands have an overlap of 0.93 eV, against an overlap of 0.83 eV without spin–orbit coupling. A narrow gap or an overlap can change much with the method, and these results with it. The 4f electrons of Er are held in the core. That leaves out their moments, which would scatter the carriers, and their levels, which may lie in the gap and trap them.", "Within 0.3 eV of their bottom, the conduction bands have minima at a point near k = (0.45, 0, 0) (4 valleys) and at a point near k = (0.33, 0.33, 0) (4 valleys, 0.20 eV higher). Here k is in the reciprocal axes of the conventional cell. Valleys with a barrier of under 15 meV between them count as one.", "BoltzTraP2 interpolated the bands from 649 k-points that symmetry leaves distinct, and misses further points in and around the overlap by about 5 meV.", "If the real crystal has a gap, even HSE06 may leave it too narrow or closed, since the structure was relaxed without one, which can move the bonds that set it.", "The undoped values hang on the overlap, and the coefficient above all on the assumption that electrons and holes have the same relaxation time.", "No doping that was calculated gives the coefficient the carriers' own sign, so they have no power factor."]}, "run_times": {"this_property": ["VASP, r²SCAN single point, 2 runs (10 atoms): 72 s (24 k-points, light settings) and 9.0 min (216 k-points) on 4 vCPUs (AMD EPYC).", "VASP, r²SCAN single point with band energies (10 atoms, 192 k-points, bands at 77 k-points): 5.1 min on 16 vCPUs (AMD EPYC).", "VASP, r²SCAN+SOC single point with band energies, 4 runs (10 atoms, 224 k-points): from 23 min (bands at 30 k-points) to 85 min (bands at 248 k-points) on 16 vCPUs (AMD EPYC), summing to 3.8 h.", "BoltzTraP2, band interpolation and Boltzmann transport (10 atoms, 20 bands, 649 irreducible k-points): 26 s on 4 vCPUs (AMD EPYC).", "BoltzTraP2, band interpolation and search for valleys (10 atoms, 20 bands, 649 irreducible k-points): 18 s on 4 vCPUs (AMD EPYC).", "Together these used 64 vCPU-hours."]}}